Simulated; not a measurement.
{"material": "amorphous Zn₃₀Sn₂₈In₂₄Ga₁₈ oxide", "nominal_atomic_percent": {"Ga": 7.23, "In": 9.64, "O": 59.84, "Sn": 11.24, "Zn": 12.05}, "how_its_cells_were_made": "The learned potential PET-MAD-S 1.6 cooled 6 melts of about 99 atoms (starting temperature 3400 to 3900 K) at 75 to 86 K/ps, with its pressure corrected to DFT's, to 45% of their starting temperature, and then to 300 K in a few ps. VASP, in r²SCAN+rVV10 without spin, then relaxed each glass's atoms and volume at 0 K. Springs kept the hot anions from pairing. So fast a quench leaves more disorder than a real glass has, and the composition may really crystallise or unmix.", "cell": "Number 4 of 6. One cell's values scatter about the glass's.", "atoms_in_the_cell": {"Ga": 6, "In": 10, "O": 60, "Sn": 12, "Zn": 12}, "structure": {"method": "A learned potential's quench, last relaxed in r²SCAN+rVV10 by our DFT code.", "cubic_cell_side_angstrom": 10.695, "positions_angstrom": {"Ga": [[10.69, 1.32, 10.47], [3.93, 6.83, 6.17], [8.03, 5.22, 2.18], [0.87, 9.51, 8.72], [6.35, 2.85, 7.63], [6.03, 10.67, 6.17]], "In": [[7.3, 0.27, 8.87], [3.1, 10.3, 0.75], [9.65, 5.3, 5.01], [4.01, 8.68, 3.7], [9.45, 7.44, 7.76], [5.08, 5.54, 3.36], [7.91, 2.08, 0.71], [1.89, 4.14, 10.28], [6.25, 8.3, 0.95], [9.32, 7.87, 2.77]], "O": [[1.0, 10.52, 10.33], [5.41, 6.95, 4.93], [3.02, 3.04, 8.87], [7.92, 2.53, 8.47], [3.62, 4.11, 3.89], [6.28, 1.15, 10.54], [7.33, 8.49, 2.65], [2.51, 8.52, 8.44], [10.06, 1.93, 1.43], [2.88, 8.1, 5.42], [4.25, 1.43, 3.53], [7.49, 1.33, 2.63], [8.97, 0.57, 10.16], [1.84, 0.21, 7.74], [1.5, 2.31, 3.74], [0.72, 3.82, 6.81], [7.74, 4.14, 0.57], [5.51, 3.61, 9.15], [6.94, 6.17, 9.66], [2.85, 5.3, 6.34], [3.57, 6.83, 2.79], [5.36, 3.89, 6.51], [5.98, 9.62, 4.59], [0.8, 10.28, 5.0], [9.52, 5.24, 8.42], [3.93, 10.62, 5.8], [7.38, 8.95, 9.79], [0.24, 2.88, 9.47], [9.02, 8.94, 4.79], [4.56, 6.52, 7.88], [3.85, 5.45, 10.51], [1.66, 4.35, 1.59], [3.01, 2.32, 5.92], [9.03, 3.95, 3.14], [4.9, 9.65, 1.9], [10.34, 8.14, 9.52], [10.68, 6.69, 6.2], [2.34, 8.31, 0.66], [9.36, 1.24, 4.47], [10.45, 9.22, 7.22], [9.96, 9.6, 1.74], [7.82, 10.46, 6.87], [2.88, 1.72, 0.74], [4.9, 8.04, 10.09], [10.27, 1.45, 7.24], [8.62, 3.74, 5.92], [9.19, 6.34, 1.26], [1.62, 5.92, 9.23], [6.49, 1.65, 5.33], [7.51, 7.43, 6.92], [5.4, 9.18, 7.42], [6.31, 3.84, 3.81], [0.63, 7.54, 3.31], [5.58, 1.12, 7.73], [6.29, 6.02, 1.72], [4.93, 3.33, 1.06], [8.17, 6.36, 3.99], [4.02, 0.12, 9.62], [0.73, 4.91, 4.02], [2.49, 10.05, 2.93]], "Sn": [[4.86, 2.79, 4.91], [7.93, 2.63, 4.27], [1.95, 3.84, 5.13], [3.07, 7.19, 9.87], [5.78, 4.87, 0.05], [9.61, 3.28, 7.73], [4.48, 2.05, 10.14], [3.65, 10.14, 7.76], [2.44, 0.67, 4.55], [9.71, 10.64, 6.01], [7.21, 8.03, 4.87], [6.19, 7.65, 8.51]], "Zn": [[9.31, 9.33, 10.59], [5.88, 0.29, 2.94], [1.79, 6.05, 2.68], [1.59, 2.08, 7.77], [0.23, 3.33, 2.53], [1.11, 8.93, 2.03], [9.47, 0.45, 2.74], [1.13, 5.69, 7.44], [8.86, 5.63, 10.18], [3.27, 2.9, 2.23], [4.03, 4.5, 7.9], [0.91, 8.27, 5.23]]}}, "density": {"method": "The volume that VASP's r²SCAN+rVV10 gave after the learned potential's quench.", "known_error": "It was 4% from the measured density (root mean square) in 45 oxide glasses and dense films.", "g_per_cm3": 6.43}, "thermal_conductivity": {"method": "Calculated by the harmonic theory of Allen and Feldman, in r²SCAN+rVV10 without spin, by our plane-wave PAW DFT code. That relaxed the cell's atoms again at its volume, to 0.003 eV/Å, and found its force constants by perturbation theory, at 500 eV and Γ. They were interpolated to 4×4×4 wavevectors, with the long-ranged forces of the Born charges. A mode's diffusivity sums its couplings to the others by the heat flux, and we gave that sum's delta function a Gaussian's standard deviation of 1 meV, which is four spacings of the lower half of the modes. The modes have Bose–Einstein statistics, and the structure is frozen at every temperature. Anharmonicity, the long free paths of sound waves, any electrons' heat and a film's interfaces are left out.", "known_error": "It usually reads low, and it failed its check on films. For about 55 bulk oxide glasses at room temperature, it gave a median 0.8 of the measured value, and 0.65 to 1.1 for eight in ten. About a quarter of those were measured as diffusivities, which we multiplied by our own heat capacities. For 19 oxide and nitride films the median was 0.8 too, but that range was 0.5 to 1.6, and it predicted the changes between one laboratory's films no better than assuming none. In–Zn and In–Ga–Zn oxides read 0.45 to 0.75, and no oxide of Hf or Zr could be checked. Other temperatures are nearly unchecked, and the cold values can be much lower still, as Si₃N₄'s was at 100 K.", "at_300_k_w_per_m_k": 0.833, "along_x_y_and_z_at_300_k_w_per_m_k": [0.832, 0.854, 0.814], "by_temperature_w_per_m_k": {"100 K": 0.46, "150 K": 0.609, "200 K": 0.712, "250 K": 0.784, "300 K": 0.833, "400 K": 0.894, "500 K": 0.927, "600 K": 0.946}}, "dielectric_response": {"method": "Perturbation theory in r²SCAN+rVV10 by our DFT code, on a shifted 2×2×2 mesh, with the ions' part from the harmonic modes at Γ. One soft mode can dominate that part in a cell.", "known_error": "These weren't themselves checked against measurements. In 356 oxide cells both constants were a median 2% above those of a method in VASP, whose static constant erred by about 25% against measured oxides. That one was 1.6 to 1.8 times too high for five of nine films with much La or Zr, and only 0.4 to 0.6 of the four highest measured constants, those of Nb₂O₅, SrTa₂O₆, LaLuO₃ and a bismuth borate.", "electronic_dielectric_constant": 4.29, "static_dielectric_constant": 15.1, "mean_born_charges_e": {"Ga": 3.01, "In": 3.25, "O": -2.11, "Sn": 4.09, "Zn": 2.24}}, "run_times": ["r²SCAN+rVV10 relaxation, perturbation theory with a field and Allen–Feldman sums in our DFT code (100 atoms): 569 s on 16 vCPUs (AMD EPYC)."]}